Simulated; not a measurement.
{"formula": "HoAl3(BO3)4", "space_group": "R32", "property": "point defect", "of": {"defect": "Be on B's site", "site": ["B", "9e", 0.4433, 0, 0.5]}, "method": {"name": "r²SCAN supercell at one k-point, searched from several starting structures in PBEsol, corrected for its size, and set against HSE06's band edges", "program": "VASP 6.6.1, with our DFT code for the band edges and the permittivity, and pydefect 0.10.1 for the correction", "known_error": "Twenty-four acceptors' levels were 0.26 eV from measured ones on average, and mostly too deep, and localised holes were up to 0.8 eV too deep; formation energies were 0.5 eV off for Schottky and Frenkel pairs, nearly all in halides, and a like calculation of neutral oxygen vacancies was 0.8 eV off."}, "notes": ["Charges from +1 to −1 were calculated, in a supercell of 120 atoms whose images lie 11.0 Å apart. There, at one mean-value k-point, away from Γ, VASP relaxed eleven defect structures with PBEsol, and then, with r²SCAN, the best at each charge that the defect held. A relaxation stops, often at its first step in the second functional, once it is predicted to gain under 4 meV more in the first or 8 meV in the second, and that gain is counted. One that runs out of steps may have up to 50 meV left. The size correction (after Kumagai and Oba) uses a static permittivity of 9.7 to 11.0 by axis. Of two sites it is on the one that is lowest at a charge of −1, by 0.17 eV in PBEsol. Its other charges were started only there, and on another site its levels may differ.", "Aligned by the mean electrostatic potential, HSE06's valence-band top lies 0.92 eV below r²SCAN's, and its conduction-band bottom 0.28 eV above r²SCAN's, whose gap is 6.32 eV with the supercell's settings. The 4f electrons of Ho are held in the core, so any band edge, level or trapping that they would bring is left out. Unless it is said below, a deep level stays put while those edges move, so its depth changes by that edge's shift.", "The remaining notes are on the crystal's structure and ground state.", "Ho is calculated as trivalent, with its 4f electrons held in the core, so their moment and levels are left out. Its PAW file is pslibrary's, regenerated with an added f projector that was set by agreement with VASP.", "The gap in r²SCAN is usually too narrow, but the 4f levels that are left out, above all Pr's and Tb's, can really lie inside a wide gap, and make the real one narrower still."], "caution": "Some of these results are doubtful; see the notes after them.", "values": {"host_band_gap_eV": 7.53, "stable_charges": [0, -1], "further_charges_may_be_stable": true, "transition_levels": [{"charges": "0/-1", "above_valence_band_eV": 1.77, "below_conduction_band_eV": 5.76, "kind": "hole localised at the defect"}], "formation_energy_with_fermi_level_at_valence_band_top_eV": {"0": 2.32, "-1": 4.1}, "formation_energy_with_fermi_level_in_mid_gap_eV": 0.33, "growth_for_these_energies": {"favours_the_defect": "most", "chemical_potentials_from_elements_at_0_K_eV": {"Be": -4.86, "B": -4.92}, "in_equilibrium_with": ["O₂ gas at 1000 K and 1 bar", "solid HoBO₃ from the Materials Project", "solid BeO from the Materials Project", "solid BeAl₂O₄ from the Materials Project"]}, "unpaired_electrons": {"0": 1, "-1": 0}, "capture_of_a_carrier": {"charge_before": 0, "captures": "electron", "zero_phonon_line_eV": 5.76, "relaxation_energy_eV": 1.38, "mean_phonon_energy_meV": 89, "huang_rhys_factor": 15.5, "classical_barrier_to_nonradiative_capture_eV": 3.45, "emission_peak_if_radiative_eV": 4.37, "emission_width_at_300_K_eV": 0.85}}, "structure": {"cell": {"a": 9.276, "c": 7.208}, "sites": [["Ho", "3a", 0, 0, 0], ["Al", "9d", 0.5556, 0, 0], ["B", "3b", 0, 0, 0.5], ["B", "9e", 0.4433, 0, 0.5], ["O", "9e", 0.5916, 0, 0.5], ["O", "9e", 0.8512, 0, 0.5], ["O", "18f", 0.033, 0.2164, 0.1872]], "relaxed_in": "r²SCAN", "starting_structure": "a measured one from the Crystallography Open Database"}, "ground_state": {"method": "r²SCAN", "program": "our DFT code", "energy_above_hull_meV_per_atom": 0, "magnetic_order_without_4f_moments": "none"}, "notes_on_the_results": {"notes": ["At the level (0/−1) the hole is localised on a single O (one with 2 Al, 1 Be and 2 Ho neighbours). Its energy is taken from the orbital that it empties, in the distorted cell with that orbital filled, since r²SCAN would spread it out, and moves with the valence-band top from r²SCAN to HSE06. It isn't known whether the defect can turn positive, since no starting structure put a second hole into the first one's distortion.", "At a charge of −1, it has 3 O at 1.51 Å, where B had 3 O at 1.37 Å. At a charge of 0 the defect has the localised hole. 76% of its orbital is on one O. The O's bond to Be, of 1.51 Å, lengthens by 0.07 Å, its 2 bonds to Al, of 1.84 Å, lengthen by 0.10 Å, and its 2 bonds to Ho, of 3.03 Å, lengthen by 0.13 Å.", "At a charge of 0 the defect can capture an electron from the conduction-band bottom, which frees 5.76 eV. The atoms then move, by 2.9 amu^½ Å in mass-weighted distance, and give 1.38 eV to phonons, so the emission peaks at 4.37 eV. Of that relaxation, 0.43 eV is the correction for the cell's size, mostly for the ions' polarisation beyond it. The motion and its forces are only those within the cell. By the forces that set off that motion, the phonons' mean energy is 89 meV, and so the Huang–Rhys factor is 16. That makes the band 0.83 eV wide at half its height in the cold, and 0.85 eV at 300 K. The two states' parabolas cross 3.4 eV up, which is the classical barrier to capture without light. Any error in HSE06's gap passes into these energies. Stiff modes rule the phonons' mean energy, so the Huang–Rhys factor is a lower bound. The electron is taken from its band's edge, though by this method it first traps itself in this crystal, by 1.22 eV, which would lower the zero-phonon line by as much. In our tests in GaN, this method's emission peaks were 0.15 to 0.9 eV too low.", "At a charge of +1, r²SCAN's own state would be stable. It is left out, since this method can't put a further hole's energy on the same footing as the trapped first one's, so the defect may well turn positive.", "These further numbers aren't settled. A state at a charge of +1 isn't counted, since this method can't put a further, loosely held hole on the same footing as the trapped first one. If it is counted, then by r²SCAN's own states, at +1, 0 and −1, without the trapped one, (+1/0) lies 0.86 eV above the valence-band top.", "By this method a hole also traps itself in the perfect crystal, by 1.00 eV, so no more than the rest of its depth binds it to the defect.", "O₂ is taken as no richer than at 1000 K and 1 bar, and all else is at 0 K. With the Fermi level less than 3.43 eV below the conduction-band bottom its energy is below zero, so it would form until it had pushed the Fermi level back.", "Only the nearest neighbours are listed, so longer bonds may be left out. HSE06 often makes so wide a gap too narrow, by a few tenths of an eV or, in the widest, by over 2 eV, so levels may lie further from one edge or both than is given, and one just inside the true gap may be missed. The edges' error also passes into the formation energies of charged states, and of those with a shallow or localised carrier."]}, "run_times": {"this_property": ["Our DFT code, r²SCAN single point (20 atoms, 4×4×4 k-mesh): 17 s on 4 vCPUs (Intel Xeon).", "Our DFT code, HSE06 single point with band energies (20 atoms, 28 k-points, bands at 4 k-points): 47 s on 16 vCPUs (Intel Xeon).", "Our DFT code, r²SCAN single point with band energies (20 atoms, 100 k-points, bands at 4 k-points): 16 s on 4 vCPUs (Intel Xeon).", "Our DFT code, r²SCAN DFPT Γ-point phonons, permittivity and Born charges with their ground state (20 atoms, 4×4×4 k-mesh): 4.5 min on 16 vCPUs (AMD EPYC).", "pydefect, finite-size charge corrections, 17 runs: 2 to 5 s each on 4 vCPUs, summing to 46 s.", "Its runs, timed or not, include those on the perfect crystal, and any on an element, but not those behind its hull of competing phases."]}}